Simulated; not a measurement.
{"formula": "Ca4Ga2Sn5", "space_group": "P2/m", "property": "relaxed structure and formation energy", "method": {"name": "r²SCAN", "program": "dft", "known_error": "On alloys and other crystals with few anions or none in our tests, it missed measured formation enthalpies by 0.05 eV per atom and volumes by 1.5% on average. Its competing phases and elements may have used any of our builds. Put on one zero, their energies agreed within 0.13 meV per atom in nine of ten, but about one magnetic run in fifty ended in another state."}, "notes": ["A learned potential took the relaxation's first steps, and DFT finished it. No distortion of lower symmetry was looked for, except any that an order of spins or orbitals brings, so the crystal may be unstable against one.", "The values with spin–orbit coupling rest on a further run, with no atom moved. All the others leave it out.", "The hull is built from a list of measured and predicted phases of these elements, in the same method. Most of those were relaxed by a learned potential and then loosely by DFT, which in a few left the potential's cell as it was.", "The states at the Fermi level are averaged over about 0.1 eV.", "A label such as Ca1 counts that element's sites, in the structure's order.", "The formation energy is relative to fcc Ca, α-Ga and grey Sn.", "Our list of phases has no other structure of this formula, so none was compared.", "r²SCAN puts grey tin, the reference for Sn, about 0.1 eV per atom too far below white tin, the metal (against the real difference in Mehl et al., arXiv:2010.07168). So a metal's formation energy can be about 0.1 eV too high for each Sn atom, as our fit to measured intermetallics also finds, with a wide scatter. That changes its energy above the hull only where elemental Sn is a competing phase."], "structure": {"cell": {"a": 7.556, "b": 4.607, "c": 8.732, "beta": 89.96}, "sites": [["Ca", "2m", 0.2458, 0, 0.6159], ["Ca", "2m", 0.2813, 0, 0.134], ["Ga", "2n", 0.4229, 0.5, 0.3804], ["Sn", "1b", 0, 0.5, 0], ["Sn", "2n", 0.0751, 0.5, 0.3452], ["Sn", "2n", 0.3801, 0.5, 0.8719]], "relaxed_in": "r²SCAN", "before_relaxation": {"source": "a calculated one from the Alexandria database", "space_group": "P2/m", "cell": {"a": 7.555, "b": 4.614, "c": 8.864, "beta": 90.41}, "sites": [["Ca", "2m", 0.2476, 0, 0.6115], ["Ca", "2m", 0.2828, 0, 0.135], ["Ga", "2n", 0.4226, 0.5, 0.3788], ["Sn", "1b", 0, 0.5, 0], ["Sn", "2n", 0.0695, 0.5, 0.3422], ["Sn", "2n", 0.3769, 0.5, 0.8716]]}}, "values": {"formation_energy_eV_per_atom": -0.556, "energy_above_hull_meV_per_atom": 55, "cohesive_energy_eV_per_atom": 3.31, "band_gap_eV": 0.0, "states_at_fermi_level_per_eV_per_atom": 0.27, "unenhanced_sommerfeld_coefficient_mJ_per_K2_per_mol_of_atoms": 0.64, "density_g_per_cm3": 4.88, "volume_Å3_per_atom": 27.63, "magnetic_order": "none", "formation_energy_with_spin_orbit_eV_per_atom": -0.557, "band_gap_with_spin_orbit_eV": 0.0, "states_at_fermi_level_with_spin_orbit_per_eV_per_atom": 0.27, "dimensions_of_bonding": 3, "is_polar": false, "nearest_neighbours_Å": {"Ga–Ga": 2.39, "Ga–Sn": 2.65, "Sn–Sn": 2.88, "Ca–Ga": 3.33, "Ca–Sn": 3.33}, "neighbours": {"Ca1": "6 Sn (2 at 3.36, 2 at 3.37 and 2 at 3.54 Å) and 4 Ga (2 at 3.36 and 2 at 3.40 Å)", "Ca2": "2 Ga at 3.33 Å and 8 Sn at 3.33 to 3.44 Å", "Ga": "1 Ga at 2.39 Å, 2 Sn at 2.65 and 2.66 Å and 6 Ca (2 at 3.33, 2 at 3.36 and 2 at 3.40 Å)", "Sn1": "4 Sn (2 at 3.07 and 2 at 3.08 Å) and 4 Ca at 3.35 Å", "Sn2": "1 Ga at 2.65 Å, 2 Sn at 2.93 and 3.07 Å and 6 Ca (2 at 3.34, 2 at 3.36 and 2 at 3.54 Å)", "Sn3": "1 Ga at 2.66 Å, 2 Sn at 2.88 and 3.08 Å and 6 Ca (2 at 3.33, 2 at 3.37 and 2 at 3.44 Å)"}, "lowest_mixture_of_other_formulas": [{"formula": "CaGaSn", "space_group": "P6_3/mmc", "share_of_atoms": 0.545, "formation_energy_eV_per_atom": -0.595, "structure_is_from": "the Materials Project"}, {"formula": "CaSn2", "space_group": "R-3m", "share_of_atoms": 0.273, "formation_energy_eV_per_atom": -0.548, "structure_is_by_analogy": true}, {"formula": "CaSn", "space_group": "Cmcm", "share_of_atoms": 0.182, "formation_energy_eV_per_atom": -0.75, "structure_is_from": "the Materials Project"}], "energy_above_that_mixture_meV_per_atom": 55}, "notes_on_the_results": {"notes": ["No moments survive from a start with parallel spins.", "Its electrons could fill whole bands, but these overlap the next by at least 1.81 eV."]}, "run_times": {"relaxation_and_ground_state": ["The learned potential PET-MAD, first guess at the structure, which DFT may not use (11 atoms): 14 s on 4 vCPUs (AMD EPYC).", "r²SCAN single point, 2 runs (11 atoms): 13 s (36 k-points, spin-polarised) and 16 s (96 k-points, light settings) on 4 vCPUs (AMD EPYC).", "r²SCAN single point, 2 runs (11 atoms): 9 s (96 k-points, spin-polarised, light settings) and 12 s (288 k-points) on 16 vCPUs (AMD EPYC).", "r²SCAN relaxation (11 atoms, 144 k-points, 5 steps): 18 s on 16 vCPUs (AMD EPYC).", "r²SCAN single point with band energies (11 atoms, 144 k-points, bands at 222 k-points): 12 s on 16 vCPUs (AMD EPYC).", "r²SCAN single point with density of states (11 atoms, 72 k-points, 576-point k-mesh for the density of states): 20 s on 16 vCPUs (AMD EPYC).", "r²SCAN+SOC single point with density of states (11 atoms, 72 k-points, 576-point k-mesh for the density of states): 56 s on 16 vCPUs (AMD EPYC).", "Together these used 37 vCPU-minutes."]}}